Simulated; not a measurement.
{"formula": "Ba2DyBiO6", "space_group": "Fm-3m", "property": "electric field gradients and quadrupole couplings", "method": {"name": "r²SCAN", "program": "our DFT code", "known_error": "In our tests on 74 crystals, 83 quadrupole couplings of various elements lay typically 10% from the measured ones, and within 25% four times in five, though small ones can be far off."}, "notes": ["The gradients are for atoms at rest. Vzz is the tensor's principal value of largest size. A coupling is the size of eQVzz/h, for the isotope's tabulated quadrupole moment Q (Stone, IAEA, INDC(NDS)-0833, 2021).", "Spin–orbit coupling is left out, which can move the gradients at and beside Bi. In our tests it moved some heavy elements' by next to nothing, and Bi's in Bi₂Se₃ by over half.", "Any hyperfine field from the 4f moments of Dy is left out.", "The remaining notes are on the crystal's structure and ground state.", "A real form can lie above another if it is made at high pressure or temperature. DFT can also misrank two forms, as r²SCAN puts rutile above anatase, and hcp Co above bcc.", "Dy is calculated as trivalent, with its 4f electrons held in the core, so their moment and levels are left out. Its PAW file is pslibrary's, regenerated with an added f projector that was set by agreement with VASP.", "The gap in r²SCAN is usually too narrow, but the 4f levels that are left out, above all Pr's and Tb's, can really lie inside a wide gap, and make the real one narrower still.", "The ground state's values with spin–orbit coupling are our DFT code's without it, plus the changes that VASP finds in r²SCAN, since our DFT code can't add it with our PAW files that hold 4f electrons in the core."], "values": {"sites": {"Ba": {"Vzz_1e21_V_per_m2": 0.0}, "Dy": {"Vzz_1e21_V_per_m2": 0.0}, "Bi": {"Vzz_1e21_V_per_m2": 0.0}, "O": {"Vzz_1e21_V_per_m2": 7.38, "asymmetry": 0.0, "Vzz_axis": "along ⟨100⟩ (along its bonds to Bi and Dy)", "isotope": "17O", "quadrupole_coupling_size_MHz": 4.57, "highest_NQR_line_MHz": 1.37}}}, "structure": {"cell": {"a": 8.605}, "sites": [["Ba", "8c", 0.25, 0.25, 0.25], ["Dy", "4a", 0, 0, 0], ["Bi", "4b", 0.5, 0.5, 0.5], ["O", "24e", 0.2571, 0, 0]], "relaxed_in": "r²SCAN", "starting_structure": "a measured one from the Crystallography Open Database"}, "ground_state": {"method": "r²SCAN", "program": "our DFT code", "energy_above_hull_meV_per_atom": 6, "magnetic_order_without_4f_moments": "none"}, "notes_on_the_results": {"notes": ["Among the atoms of O, Vzz lies along 3 different directions.", "By Löwdin's projections, O's p orbital along the axis of Vzz holds 1.52 electrons, and the two across it 1.75 each on average. These counts move charge from anions to cations, so they compare only between sites with like neighbours, and to about 0.03 electron. In our tests such counts followed large changes of a gradient, but not always those of about 10%.", "The remaining notes are on the crystal's structure and ground state.", "The crystal lies 6 meV per atom above another structure of this formula, one built by analogy with a form of Ba₂TbBiO₆, in space group C2/m."]}, "run_times": {"this_property": ["Our DFT code, r²SCAN single point with electric field gradients (10 atoms, 6×6×6 k-mesh): 6 s on 4 vCPUs (AMD EPYC).", "Our DFT code, r²SCAN single point (10 atoms, 6×6×6 k-mesh): 7 s on 4 vCPUs (AMD EPYC).", "Together these used 52 vCPU-seconds."]}}